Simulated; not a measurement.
{"formula": "BiSc(PO4)2", "space_group": "P-3m1", "property": "lattice thermal conductivity", "of": {"temperature_K": 300}, "method": {"name": "harmonic phonons by finite displacements in r²SCAN", "program": "Our DFT code for the forces and phonopy 4.13 for the interpolation, with our own scripts for the force constants and sums", "known_error": "In our tests of r²SCAN, 11 of 136 crystals with a measured structure had an imaginary mode, and in 7 crystals whose lowest mode was at 20i to 73i cm⁻¹, VASP's lay within 9 cm⁻¹ of it."}, "notes": ["The vibrations are calculated without spin–orbit coupling, which can shift them with such heavy atoms.", "The remaining notes are on the crystal's structure and ground state.", "With spin–orbit coupling a gap in r²SCAN is usually too narrow, so it needn't be nearer the real one than the gap without."], "caution": "Some of these results are doubtful; see the notes after them.", "structure": {"cell": {"a": 5.178, "c": 6.727}, "sites": [["Bi", "1a", 0, 0, 0], ["Sc", "1b", 0, 0, 0.5], ["P", "2d", "1/3", "2/3", 0.2148], ["O", "2d", "1/3", "2/3", 0.9895], ["O", "6i", 0.1716, 0.8284, 0.2932]], "relaxed_in": "r²SCAN", "starting_structure": "a calculated one from the Alexandria database"}, "values": {"conductivity_W_per_m_K": null}, "ground_state": {"method": "r²SCAN", "program": "our DFT code", "energy_above_hull_meV_per_atom": 93, "magnetic_order": "none"}, "notes_on_the_results": {"notes": ["No conductivity was calculated, since the Boltzmann equation needs every phonon to be real.", "There are imaginary modes at 4 of the 4 wavevectors that were calculated. The lowest calculated mode is 108i cm⁻¹ at Γ. It has 51% of its kinetic energy on O and 37% on Bi, and moves the atoms mostly perpendicular to c. O moves furthest. So the crystal would distort at 0 K, unless zero-point motion prevents it. Heat can make such a structure stable, which harmonic phonons can't show.", "The remaining notes are on the crystal's structure and ground state.", "Without spin–orbit coupling, a wide gap in r²SCAN of an oxide of Bi is typically within about 10% of the measured edge of absorption."]}, "run_times": {"this_property": ["Our DFT code, r²SCAN single point, 42 runs: from 7 s (12 atoms, 72 k-points) to 48 s (24 atoms, 36 k-points) on 4 vCPUs, summing to 19 min.", "Our DFT code, r²SCAN DFPT permittivity and Born charges with their ground state (12 atoms, 72 k-points, further k-points of its own for the field's response): 10 s on 16 vCPUs (AMD EPYC).", "phonopy, phonon spectrum and thermal properties from given force constants (12 atoms): 4 s on 4 vCPUs (AMD EPYC).", "phonopy, phonon density of states from given force constants (12 atoms): 3 s on 4 vCPUs (AMD EPYC).", "Together these used 80 vCPU-minutes."]}}